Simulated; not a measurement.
{"material": "P6₃/mmc NiSb(10-10) on Cmcm CrB(111)", "family": "joints between two conductors", "design": {"substrate": "CrB", "film": "NiSb", "fit": 1}, "method": "One abrupt interface between two stoichiometric slabs in vacuum, at 0 K, with the film strained to the substrate. Each crystal was relaxed beforehand in r²SCAN+rVV10 in VASP. The learned potential PET-MAD ranked its faces and endings, and with D3 chose the arrangement, and but for a ferromagnet set the film's thinning and inner displacements and each slab's far face, which DFT holds as they are. r²SCAN+rVV10 in our DFT code (PAW, 480 eV, dipole correction) relaxed up to 6 Å on each side of the interface, and the same atoms of each slab alone, for up to three pairs of endings. The values are those of the pair with the highest work of separation less what its two cuts cost in the potential.", "check_against_measurements": {"summary": "The works were compared with published values for 30 pairs. The 6 pairs of solid elements, whose values rest on estimated surface energies, were 0.27 J/m² off (root mean square), but the 24 of a metal on a carbide, nitride or boride, mostly measured as liquid drops and then raised by 28% (the median by which the solid metals' calculated surface energies exceed their liquids' measured surface tensions), were 1.3 J/m² too high on average, and their differences hardly beat predicting none (1.15 against 1.26 J/m²). The work functions of 41 faces, nearly all of elements, were 0.31 eV off, and 0.11 eV too low on average. Works between other compounds, and the distance, are unchecked. About a fifth of the library was added after this comparison: most of its magnets, ordered alloys and semimetals, every crystal of over 24 atoms, and those with Pr, Nd or a noble gas.", "properties": {"work of separation": {"bar": "missed, with an error in a change of 1.18 J/m², against a bar of 0.45 and 1.44 for predicting no change", "least_change_taken_as_resolved": "1.45 J/m²"}, "contact potential": {"bar": "missed, with an error in a change of 0.41 eV, against a bar of 0.30 and 0.82 for predicting no change", "least_change_taken_as_resolved": "0.45 eV"}}}, "warnings": ["Nothing tests whether the two crystals would react, or whether this interface could be grown. Other faces, endings or oxygen contents can give very different values."], "caution": "Some of these results are doubtful; see the notes after them.", "substrate": {"formula": "CrB", "space_group": "Cmcm", "lattice_lengths_A": [2.905, 7.79, 2.899], "face": "(111)", "cells_in_the_ending": 1, "outer_planes_before_relaxing": "CrB, CrB at 0.7 Å, CrB at 2.1 Å, CrB at 2.6 Å", "bare_work_function_eV": 5.13}, "film": {"formula": "NiSb", "space_group": "P6_3/mmc", "lattice_lengths_A": [3.915, 3.915, 5.102], "face": "(10-10)", "cells_in_the_ending": 1, "outer_planes_before_relaxing": "Sb, Ni₂ at 1.1 Å, Sb at 2.3 Å", "bare_work_function_eV": 4.77}, "fit": "4 cells of NiSb(10-10) on 5 of CrB(111), with [1-21-3] along [3-1-2], in 82.6 Å² and 184 atoms; the film is strained by +2.1% and +1.4% in the plane and −1.4% along its normal", "values": {"work_of_separation_J_per_m2": 1.78, "shortest_distance_across_A": 1.95, "contact_potential_eV": -0.36}, "standard_errors": {}, "definitions": {"work_of_separation_J_per_m2": "The energy to part the interface into two relaxed slabs, with the film still strained.", "shortest_distance_across_A": "The shortest distance between an atom of the substrate and one of the film.", "contact_potential_eV": "The film's work function less the substrate's, on the bare faces that join."}, "search": ["the learned potential PET-MAD, with D3's dispersion, relaxed 32 placings, and has a work of separation of 2.01 J/m² for this one", "CrB ends, before relaxing and in one cell of its face, in CrB, CrB at 0.7 Å, CrB at 2.1 Å, CrB at 2.6 Å", "NiSb ends, before relaxing and in one cell of its face, in Sb, Ni₂ at 1.1 Å, Sb at 2.3 Å"], "other_endings": [], "bonding": "shortest distance across 1.95 Å (Ni–B, the film's atom first); contacts within 1.17 times their covalent radii and 0.7 Å of both atoms' shortest: Ni–B 6.1 per nm² at 1.95–2.23 Å, Sb–B 6.1 per nm² at 2.36–2.52 Å, Sb–Cr 9.7 per nm² at 2.49–2.98 Å, Ni–Cr 4.8 per nm² at 2.52–2.80 Å", "structure": {"cell_A": [[-5.132, 4.028, 0.0], [-10.255, -8.056, 0.0], [0.0, 0.0, 38.4]], "symbols": "B Cr Cr B B Cr Cr B B Cr Cr B B Cr Cr B B Cr Cr B B Cr Cr B B Cr Cr B B Cr Cr B B Cr Cr B B Cr Cr B B Cr Cr B B Cr Cr B B Cr Cr B B Cr Cr B B Cr Cr B B Cr Cr B B Cr Cr B B Cr Cr B B Cr Cr B B Cr Cr B B Cr Cr B B Cr Cr B B Cr Cr B B Cr Cr B B Cr Cr B B Cr Cr B B Cr Cr B B Cr Cr B B Cr Cr B B Cr Cr B Sb Ni Ni Sb Sb Ni Ni Sb Sb Ni Ni Sb Sb Ni Ni Sb Sb Ni Ni Sb Sb Ni Ni Sb Sb Ni Ni Sb Sb Ni Ni Sb Sb Ni Ni Sb Sb Ni Ni Sb Sb Ni Ni Sb Sb Ni Ni Sb Sb Ni Ni Sb Sb Ni Ni Sb Sb Ni Ni Sb Sb Ni Ni Sb", "substrate_atoms": 120, "positions_from_the_learned_potential_A": [[-10.78, -0.69, 7.14], [-8.77, -0.15, 7.45], [-9.78, -2.64, 7.73], [-7.73, -1.98, 7.6], [-8.71, -1.34, 9.09], [-10.79, -0.7, 9.29], [-7.7, -3.17, 9.61], [-9.76, -2.55, 9.81], [-10.78, -1.84, 11.07], [-8.73, -1.23, 11.23], [-9.76, -3.69, 11.63], [-7.7, -3.08, 11.79], [-8.73, -2.36, 13.04], [-10.78, -1.76, 13.2], [-8.73, -0.18, 13.59], [-9.75, -3.61, 13.76], [-10.78, -2.88, 14.99], [-8.74, -2.27, 15.18], [-10.78, -0.71, 15.54], [-8.73, -0.11, 15.73], [-8.71, -3.41, 17.08], [-10.77, -2.79, 17.09], [-8.75, -1.26, 17.46], [-10.82, -0.68, 17.65], [-6.68, -0.69, 7.14], [-4.67, -0.15, 7.45], [-5.68, -2.64, 7.73], [-3.62, -1.98, 7.6], [-4.61, -1.34, 9.09], [-6.69, -0.7, 9.29], [-8.73, 0.85, 9.61], [-5.66, -2.55, 9.81], [-6.68, -1.84, 11.07], [-4.62, -1.23, 11.23], [-5.65, -3.69, 11.63], [-8.73, 0.95, 11.79], [-4.62, -2.36, 13.04], [-6.68, -1.76, 13.2], [-4.62, -0.18, 13.6], [-5.65, -3.6, 13.76], [-6.68, -2.87, 15.01], [-4.62, -2.27, 15.18], [-6.68, -0.71, 15.58], [-4.62, -0.1, 15.74], [-4.65, -3.43, 16.98], [-6.67, -2.78, 17.11], [-4.57, -1.24, 17.48], [-6.71, -0.74, 17.78], [-2.58, -0.69, 7.14], [-0.56, -0.15, 7.45], [-6.71, 1.39, 7.73], [-4.65, 2.05, 7.6], [-5.64, 2.69, 9.09], [-2.58, -0.7, 9.29], [-4.62, 0.85, 9.61], [-6.68, 1.47, 9.81], [-2.57, -1.84, 11.07], [-5.65, 2.8, 11.23], [-6.68, 0.34, 11.63], [-4.63, 0.95, 11.79], [-5.65, 1.67, 13.04], [-2.57, -1.76, 13.2], [-0.52, -0.18, 13.6], [-6.68, 0.42, 13.76], [-7.71, 1.14, 14.99], [-5.66, 1.75, 15.19], [-2.57, -0.7, 15.57], [-0.53, -0.08, 15.73], [-5.67, 0.55, 17.0], [-7.69, 1.24, 17.07], [-5.66, 2.78, 17.43], [-2.56, -0.63, 17.73], [-13.86, -4.72, 7.14], [-11.85, -4.18, 7.45], [-2.6, 1.39, 7.73], [-10.8, -6.01, 7.6], [-11.79, -5.36, 9.09], [-13.87, -4.73, 9.29], [-10.77, -7.2, 9.61], [-2.58, 1.47, 9.81], [-3.6, 2.19, 11.07], [-11.8, -5.26, 11.23], [-2.58, 0.34, 11.63], [-10.78, -7.11, 11.79], [-11.8, -6.39, 13.04], [-3.6, 2.27, 13.2], [-11.81, -4.21, 13.59], [-2.58, 0.42, 13.76], [-3.6, 1.15, 15.03], [-11.81, -6.3, 15.18], [-13.86, -4.73, 15.58], [-11.83, -4.09, 15.7], [-1.53, 0.6, 17.1], [-3.58, 1.25, 17.13], [-11.76, -5.25, 17.36], [-13.86, -4.66, 17.75], [-9.75, -4.72, 7.14], [-7.74, -4.18, 7.45], [-8.76, -6.67, 7.73], [-11.83, -1.98, 7.6], [-7.68, -5.36, 9.09], [-9.76, -4.73, 9.29], [-11.8, -3.17, 9.61], [-8.73, -6.58, 9.81], [-9.75, -5.87, 11.07], [-7.7, -5.26, 11.23], [-13.86, -3.69, 11.63], [-11.81, -3.08, 11.79], [-12.83, -2.36, 13.04], [-9.75, -5.78, 13.2], [-7.7, -4.21, 13.59], [-13.86, -3.61, 13.76], [-9.75, -6.91, 15.02], [-12.84, -2.28, 15.18], [-9.75, -4.72, 15.57], [-7.72, -4.09, 15.71], [-12.82, -3.43, 17.13], [-9.72, -6.81, 17.12], [-7.66, -5.28, 17.36], [-9.75, -4.64, 17.77], [-14.88, -4.1, 31.26], [-6.25, 2.23, 30.14], [-1.73, 0.65, 30.15], [-3.99, 1.44, 29.28], [-1.42, -0.57, 27.96], [-3.02, -2.34, 26.93], [-3.67, 0.19, 26.93], [-12.32, -6.11, 25.84], [-14.88, -4.1, 24.69], [-6.23, 2.16, 23.56], [-1.73, 0.64, 23.66], [-3.96, 1.41, 22.61], [-1.31, -0.62, 21.36], [-4.31, 3.09, 19.63], [-10.03, -6.8, 20.6], [-12.28, -6.17, 19.6], [-3.34, -1.08, 31.26], [-4.96, -2.81, 30.14], [-5.58, -0.36, 30.15], [-7.83, 0.43, 29.28], [-5.27, -1.58, 27.96], [-6.87, -3.35, 26.93], [-7.51, -0.81, 26.93], [-5.91, 0.94, 25.84], [-3.34, -1.07, 24.69], [-4.9, -2.84, 23.61], [-5.63, -0.33, 23.71], [-7.82, 0.37, 22.44], [-5.37, -1.46, 21.49], [-2.53, -1.71, 19.36], [-3.61, 0.16, 20.48], [-5.62, 0.88, 19.31], [-7.19, -2.08, 31.26], [-8.81, -3.81, 30.14], [-9.42, -1.36, 30.15], [-6.55, -4.6, 29.28], [-9.11, -2.59, 27.96], [-10.71, -4.36, 26.93], [-11.36, -1.82, 26.93], [-9.76, -0.07, 25.84], [-7.19, -2.08, 24.69], [-8.8, -3.81, 23.58], [-9.44, -1.35, 23.52], [-6.54, -4.55, 22.53], [-9.16, -2.45, 21.05], [-6.81, -3.29, 20.37], [-7.49, -0.75, 19.89], [-4.44, -3.39, 19.33], [-11.04, -3.09, 31.26], [-12.65, -4.82, 30.14], [-13.27, -2.37, 30.15], [-10.4, -5.61, 29.28], [-12.96, -3.59, 27.96], [-4.3, 2.69, 26.93], [-10.07, -6.85, 26.93], [-8.47, -5.1, 25.84], [-11.04, -3.09, 24.69], [-12.66, -4.85, 23.58], [-8.1, -6.35, 23.58], [-10.39, -5.6, 22.7], [-12.84, -3.67, 21.25], [-10.76, -4.07, 19.53], [-11.0, -1.56, 19.4], [-8.44, -5.13, 19.72]], "relaxed_positions_A": [[-10.78, -0.69, 7.14], [-8.77, -0.15, 7.45], [-9.78, -2.64, 7.73], [-7.73, -1.98, 7.6], [-8.71, -1.34, 9.09], [-10.79, -0.7, 9.29], [-7.7, -3.17, 9.61], [-9.76, -2.55, 9.81], [-10.78, -1.84, 11.07], [-8.73, -1.23, 11.23], [-9.76, -3.69, 11.63], [-7.7, -3.08, 11.79], [-8.73, -2.36, 13.04], [-10.78, -1.76, 13.2], [-8.73, -0.17, 13.61], [-9.76, -3.6, 13.77], [-10.79, -2.87, 15.02], [-8.74, -2.28, 15.19], [-10.78, -0.7, 15.55], [-8.73, -0.1, 15.75], [-8.71, -3.41, 17.13], [-10.76, -2.78, 17.12], [-8.75, -1.25, 17.48], [-10.82, -0.66, 17.67], [-6.68, -0.69, 7.14], [-4.67, -0.15, 7.45], [-5.68, -2.64, 7.73], [-3.62, -1.98, 7.6], [-4.61, -1.34, 9.09], [-6.69, -0.7, 9.29], [-8.73, 0.85, 9.61], [-5.66, -2.55, 9.81], [-6.68, -1.84, 11.07], [-4.62, -1.23, 11.23], [-5.65, -3.69, 11.63], [-8.73, 0.95, 11.79], [-4.62, -2.36, 13.04], [-6.68, -1.76, 13.2], [-4.63, -0.17, 13.63], [-5.65, -3.6, 13.76], [-6.68, -2.87, 15.01], [-4.62, -2.27, 15.19], [-6.67, -0.71, 15.59], [-4.62, -0.11, 15.77], [-4.64, -3.42, 17.01], [-6.67, -2.78, 17.11], [-4.56, -1.24, 17.54], [-6.71, -0.74, 17.82], [-2.58, -0.69, 7.14], [-0.56, -0.15, 7.45], [-6.71, 1.39, 7.73], [-4.65, 2.05, 7.6], [-5.64, 2.69, 9.09], [-2.58, -0.7, 9.29], [-4.62, 0.85, 9.61], [-6.68, 1.47, 9.81], [-2.57, -1.84, 11.07], [-5.65, 2.8, 11.23], [-6.68, 0.34, 11.63], [-4.63, 0.95, 11.79], [-5.65, 1.67, 13.04], [-2.57, -1.76, 13.2], [-0.53, -0.17, 13.63], [-6.68, 0.42, 13.77], [-7.71, 1.14, 15.01], [-5.66, 1.75, 15.21], [-2.57, -0.7, 15.59], [-0.53, -0.07, 15.77], [-5.67, 0.55, 17.03], [-7.69, 1.23, 17.09], [-5.64, 2.77, 17.46], [-2.55, -0.62, 17.79], [-13.86, -4.72, 7.14], [-11.85, -4.18, 7.45], [-2.6, 1.39, 7.73], [-10.8, -6.01, 7.6], [-11.79, -5.36, 9.09], [-13.87, -4.73, 9.29], [-10.77, -7.2, 9.61], [-2.58, 1.47, 9.81], [-3.6, 2.19, 11.07], [-11.8, -5.26, 11.23], [-2.58, 0.34, 11.63], [-10.78, -7.11, 11.79], [-11.8, -6.39, 13.04], [-3.6, 2.27, 13.2], [-11.81, -4.2, 13.61], [-2.58, 0.43, 13.77], [-3.6, 1.15, 15.03], [-11.82, -6.3, 15.21], [-13.85, -4.73, 15.57], [-11.83, -4.09, 15.75], [-1.54, 0.61, 17.13], [-3.58, 1.25, 17.14], [-11.81, -5.22, 17.43], [-13.89, -4.61, 17.75], [-9.75, -4.72, 7.14], [-7.74, -4.18, 7.45], [-8.76, -6.67, 7.73], [-11.83, -1.98, 7.6], [-7.68, -5.36, 9.09], [-9.76, -4.73, 9.29], [-11.8, -3.17, 9.61], [-8.73, -6.58, 9.81], [-9.75, -5.87, 11.07], [-7.7, -5.26, 11.23], [-13.86, -3.69, 11.63], [-11.81, -3.08, 11.79], [-12.83, -2.36, 13.04], [-9.75, -5.78, 13.2], [-7.71, -4.2, 13.61], [-13.87, -3.6, 13.77], [-9.76, -6.9, 15.03], [-12.85, -2.27, 15.19], [-9.76, -4.72, 15.6], [-7.72, -4.09, 15.74], [-12.83, -3.4, 17.16], [-9.73, -6.79, 17.12], [-7.68, -5.26, 17.39], [-9.76, -4.62, 17.81], [-14.8, -4.28, 31.34], [-6.16, 2.04, 30.22], [-1.65, 0.46, 30.22], [-3.91, 1.25, 29.35], [-1.34, -0.76, 28.03], [-2.94, -2.53, 27.0], [-3.59, 0.01, 27.0], [-12.24, -6.3, 25.91], [-14.8, -4.28, 24.77], [-6.15, 1.96, 23.64], [-1.67, 0.46, 23.74], [-3.86, 1.25, 22.66], [-1.25, -0.82, 21.49], [-3.75, 2.69, 19.56], [-9.75, -7.23, 20.69], [-11.79, -6.46, 19.59], [-3.26, -1.26, 31.34], [-4.88, -2.99, 30.22], [-5.5, -0.54, 30.22], [-7.75, 0.25, 29.35], [-5.19, -1.77, 28.03], [-6.79, -3.54, 27.0], [-7.43, -1.0, 27.0], [-5.83, 0.75, 25.91], [-3.26, -1.26, 24.77], [-4.83, -3.0, 23.65], [-5.57, -0.5, 23.78], [-7.76, 0.21, 22.5], [-5.32, -1.55, 21.54], [-2.42, -1.77, 19.38], [-3.47, 0.08, 20.51], [-5.5, 0.83, 19.36], [-7.11, -2.27, 31.34], [-8.73, -4.0, 30.22], [-9.34, -1.55, 30.22], [-6.47, -4.79, 29.35], [-9.03, -2.77, 28.03], [-10.63, -4.55, 27.0], [-11.28, -2.01, 27.0], [-9.67, -0.26, 25.91], [-7.11, -2.27, 24.77], [-8.73, -4.01, 23.65], [-9.38, -1.52, 23.58], [-6.47, -4.69, 22.54], [-9.15, -2.52, 21.1], [-6.81, -3.34, 20.42], [-7.46, -0.78, 19.92], [-4.37, -3.38, 19.38], [-10.96, -3.28, 31.34], [-12.57, -5.01, 30.22], [-13.19, -2.56, 30.22], [-10.32, -5.8, 29.35], [-12.88, -3.78, 28.03], [-4.22, 2.5, 27.0], [-9.99, -7.04, 27.0], [-8.39, -5.29, 25.91], [-10.96, -3.28, 24.77], [-12.55, -5.05, 23.67], [-7.98, -6.53, 23.6], [-10.29, -5.86, 22.73], [-12.61, -3.9, 21.37], [-10.76, -3.92, 19.52], [-10.98, -1.47, 19.43], [-8.47, -5.28, 19.77]], "largest_force_eV_per_A": 0.047}, "notes_on_the_results": {"warnings": ["The interface has rearranged, moving an atom of Ni in NiSb by 1.3 Å. The work includes that, and another search could end elsewhere."]}, "run_times": ["structure search with the learned potential PET-MAD and D3 (184 atoms): 204 s on 16 vCPUs (Intel Xeon).", "r²SCAN+rVV10 relaxation of a slab in our DFT code, 3 runs (64 to 184 atoms): 52 to 1,356 s each on 16 vCPUs (AMD EPYC).", "r²SCAN+rVV10 single point of a slab in our DFT code, 3 runs (64 to 184 atoms): 68 to 670 s each on 16 vCPUs (AMD EPYC, Intel Xeon)."]}